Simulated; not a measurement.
{"formula": "RbHBrCl", "space_group": "Cm", "property": "refractive index and optical absorption", "method": {"name": "r²SCAN+rVV10 by independent particles, moved to HSE06's gap, without excitons, local fields, phonons or spin–orbit coupling", "program": "dft", "known_error": "In our tests on 54 crystals with direct gaps over 1.2 eV, it missed the refractive index measured below the gap by 3% on average, while Abbe numbers were about a quarter too high, and absorption near the edge was often only half the measured."}, "notes": ["The onsets rest on HSE06's gap, which is too narrow in such halides, and leave out excitons, which lower a real edge and so take back part of that error. In our tests on five, that gap lay from 1.5 eV under the measured edge of absorption to 0.3 above it.", "The remaining notes are on the crystal's structure and ground state.", "The gap of a halide in r²SCAN+rVV10 is typically 25 to 35% too narrow, by our tests."], "caution": "Some of these results are doubtful; see the notes after them.", "structure": {"cell": {"a": 11.474, "b": 4.732, "c": 4.904, "beta": 105.19}, "sites": [["Rb", "2a", 0, 0, 0], ["H", "2a", 0.3912, 0, 0.2678], ["Br", "2a", 0.5489, 0, 0.5392], ["Cl", "2a", 0.2921, 0, 0.0313]], "relaxed_in": "r²SCAN+rVV10", "starting_structure": "a calculated one from the Alexandria database"}, "values": {"refractive_index_at_long_wavelengths": 1.57, "electronic_permittivity": 2.48, "refractive_index_at_589_nm": 1.6, "refractive_index_at_589_nm_by_polarisation": {"at 32° from c": 1.53, "along b": 1.54, "at 47° from a": 1.72}, "birefringence_at_long_wavelengths": 0.175, "birefringence_at_589_nm": 0.189, "abbe_number": 39, "onset_of_direct_absorption_at_1_per_μm_eV": 5.92, "onset_above_band_gap_eV": 0.04, "onset_of_direct_absorption_at_10_per_μm_eV": 6.76, "direct_absorption_at_589_nm_per_μm": 0, "efficiency_of_an_ideal_solar_cell_0.5_μm_thick_by_direct_absorption_percent": 0.0}, "ground_state": {"method": "r²SCAN+rVV10", "program": "dft", "energy_above_hull_meV_per_atom": 48, "magnetic_order": "none"}, "notes_on_the_results": {"notes": ["Every transition is moved up by 0.63 eV, which makes the least direct gap 5.89 eV, as in HSE06. That is also its band gap.", "The transition across r²SCAN+rVV10's least direct gap, at Γ, is allowed: its Kane energy 2|p|²/m is 2.23 eV, as a mean over polarisations. Another strong transition lies only 0.06 eV higher, and isn't counted.", "Some polarisation reaches 1 per μm at 5.89 eV, and at 6.01 eV all of them do, a spread of 0.11 eV. The first polarisation lies at 53° from a and the last at 29° from c, 82° apart.", "Up to 13 eV, the mean ε₂, smoothed by 0.1 eV, has peaks of 4.6 at 7.9 eV, 2.9 at 9.3 eV and 2.6 at 10.4 eV.", "Spin–orbit coupling, which is left out, narrows the least direct gap by 0.12 eV, and may move the onsets by as much.", "The remaining notes are on the crystal's structure and ground state.", "The crystal's relaxation moved far from the starting structure."]}, "run_times": {"this_property": ["HSE06 single point with band energies (4 atoms, 48 k-points, bands at 5 k-points): 4 s on 16 vCPUs (AMD EPYC).", "r²SCAN+rVV10 single point with independent-particle optics (4 atoms, 128 k-points, 35 bands, k·p interpolation between the k-points): 20 s on 4 vCPUs (AMD EPYC).", "r²SCAN+rVV10 single point with independent-particle optics (4 atoms, 128 k-points, 1 k-point for the optics, 13 empty bands): 14 s on 4 vCPUs (AMD EPYC).", "Together these used 3.3 vCPU-minutes."]}}